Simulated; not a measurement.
{"formula": "CaPuBr4", "space_group": "C2/m", "property": "magnetic ground state among collinear orders", "method": {"name": "r²SCAN+rVV10", "program": "dft", "known_error": "On compounds of Ce, Yb and the actinides in our tests, it told rightly whether a magnet has a net moment or is an antiferromagnet in 29 of 41, and gave moments to 30 of 43 that have no magnetic order."}, "notes": ["The moments are spins alone, and a site's is that within a sphere whose radius is about 0.4 of its atom's shortest bond.", "The values with spin–orbit coupling rest on a further run, with no atom moved and the spins started along c. All the others leave it out. A small change in an actinide's spin doesn't show that the coupling matters little.", "The polarisation is averaged over about 0.1 eV.", "A partly filled 5f shell has several states in r²SCAN, and a calculation can end in one that is up to 0.1 eV per atom above the lowest, with another gap and another ranking of the magnetic orders. In our tests, r²SCAN's volumes for metals with moments on plutonium ran from 6% too small to 10% too large. In our tests, r²SCAN put plutonium's dihalides, Pu₂Cl₅ and Pu₂Br₅ 50 to 150 meV per atom below mixtures of the metal and the trihalide. That is doubtful, since a study of the phase diagram of Pu and PuCl₃ found no lower chloride (Los Alamos report LADC-5728).", "The moments on plutonium are the spins alone, without the orbital moment, which opposes the spin and is usually as large or larger. The real moments on plutonium, and their order, may be quite different, and in many such metals they vanish. With five 5f electrons plutonium's real moment is about 1 μB at most, and with six it is zero, so a larger spin here doesn't mean a larger real moment.", "Without a U, r²SCAN+rVV10 can turn an insulating oxide or halide with moments into a metal.", "r²SCAN+rVV10 can give a metal moments that are too large, or that the real one lacks, and can choose the wrong order."], "caution": "Some of these results are doubtful; see the notes after them.", "structure": {"cell": {"a": 12.57, "b": 4.266, "c": 7.57, "beta": 101.82}, "sites": [["Ca", "2a", 0, 0, 0], ["Pu", "2d", 0, 0.5, 0.5], ["Br", "4i", 0.1299, 0, 0.363], ["Br", "4i", 0.3742, 0, 0.1163]], "relaxed_in": "r²SCAN+rVV10", "starting_structure": "a calculated one from the Alexandria database"}, "values": {"magnetic_order": "ferromagnetic", "kind_of_order_is_decided_in_this_method": false, "net_moment_μB_per_formula_unit": 6.0, "magnetisation_T": 0.35, "site_moments_μB": {"Pu": 5.49}, "spin_polarisation_at_fermi_level_percent": 100, "whole_band_gap_of_the_insulating_spin_eV": 5.02, "with_spin_orbit": {"sizes_of_spin_moments_μB": {"Pu": 5.3}, "net_spin_moment_μB_per_formula_unit": 5.87}, "without_it_on_the_same_k_points": {"sizes_of_spin_moments_μB": {"Pu": 5.5}, "net_spin_moment_μB_per_formula_unit": 6.0}, "list_of_orders": [{"order": "parallel spins", "energy_meV_per_magnetic_atom": 0}, {"order": "spins opposed in none of the Pu–Pu pairs at 4.27 Å, all at 6.64 Å and none at 7.57 Å", "energy_meV_per_magnetic_atom": 1.5}, {"order": "spins opposed in none of the Pu–Pu pairs at 4.27 Å, none at 6.64 Å and all at 7.57 Å", "energy_meV_per_magnetic_atom": 1.6}, {"order": "spins opposed in none of the Pu–Pu pairs at 4.27 Å, all at 6.64 Å and all at 7.57 Å", "energy_meV_per_magnetic_atom": 2.1}, {"order": "spins opposed in all of the Pu–Pu pairs at 4.27 Å, half at 6.64 Å and all at 7.57 Å", "energy_meV_per_magnetic_atom": 45}]}, "ground_state": {"method": "r²SCAN+rVV10", "program": "dft", "energy_above_hull_meV_per_atom": 35}, "notes_on_the_results": {"notes": ["By their coarse meshes of k-points, the list's energies can be several meV off.", "The magnetic order is undecided, since the lowest states are too close to rank with confidence. One of them has opposed spins and no net moment, and the values are for another.", "This is the lowest state found from 11 collinear starts. The list's distances and energies, per Pu, are from rougher runs with fewer k-points, on the structure relaxed from parallel spins. With the full k-points, and relaxed only where that promised a gain, the best other state lies 1.3 meV per Pu higher. The list leaves out further states, from +25 up.", "It is a half-metal, with its gap in the minority spin. DFT can miss strong correlation in the 5f bands of plutonium, so the real states at the Fermi level may be quite different.", "Spin–orbit coupling takes the ground state's density of states at the Fermi level from 0.07 to 0.31 per eV per atom."]}}